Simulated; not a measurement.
{"formula": "K3AuSe13", "space_group": "P2/c", "property": "effective masses", "method": {"name": "r²SCAN+rVV10 without spin–orbit coupling or phonons, as the bare bands' conductivity masses, averaged over each edge's carriers at 300 K", "program": "The DFT code and BoltzTraP2 26.3.1", "known_error": "In our tests against HSE06 with spin–orbit coupling, r²SCAN's mean masses were 8% off for the electrons of 12 semiconductors and 13% off for the holes of nine, which were mostly too light."}, "notes": ["A carrier's mass is the harmonic mean over directions.", "The distance to the next band is the least at one k-point, among the states within 0.1 eV of the edge.", "Coordinates of k are in the reciprocal axes of the conventional cell."], "caution": "The crystal's structure or ground state is in some doubt; see the notes after the results.", "values": {"electron_mass_mₑ": 0.64, "electron_masses_by_direction_mₑ": {"at 3° from the normal to the ab plane": 0.31, "at 3° from a": 0.77, "along b": 5.9}, "electron_density_of_states_mass_mₑ": 1.1, "effective_density_of_conduction_states_at_300_K_per_cm3": 2.9e+19, "conduction_bottom_at": "zone-boundary point k = (0.5, 0.5, 0)", "distance_to_the_next_conduction_band_eV": 0.26, "hole_mass_mₑ": 2.2, "hole_masses_by_direction_mₑ": {"at 7° from c": 1.3, "along b": 3.0, "at 7° from the normal to the bc plane": 3.9}, "hole_density_of_states_mass_mₑ": 2.4, "effective_density_of_valence_states_at_300_K_per_cm3": 9.5e+19, "valence_top_at": "near k = (0.5, 0.1, 0)", "distance_to_the_next_valence_band_eV": 0.01}, "structure": {"cell": {"a": 14.869, "b": 4.859, "c": 13.544, "beta": 94.07}, "sites": [["K", "2e", 0, 0.3277, 0.25], ["K", "4g", 0.2778, 0.299, 0.1615], ["Au", "2b", 0.5, 0.5, 0], ["Se", "2f", 0.5, 0.9052, 0.25], ["Se", "4g", 0.0684, 0.1737, 0.5834], ["Se", "4g", 0.1447, 0.422, 0.4638], ["Se", "4g", 0.1517, 0.1959, 0.7377], ["Se", "4g", 0.2648, 0.1307, 0.4198], ["Se", "4g", 0.3786, 0.1881, 0.5489], ["Se", "4g", 0.4113, 0.3889, 0.8411]], "relaxed_in": "r²SCAN+rVV10", "starting_structure": "a measured one from the Crystallography Open Database"}, "ground_state": {"method": "r²SCAN+rVV10", "program": "dft", "energy_above_hull_meV_per_atom": 0, "magnetic_order": "none"}, "notes_on_the_results": {"notes": ["The remaining notes are on the crystal's structure and ground state.", "At its size, the gap in r²SCAN+rVV10 is typically 20 to 40% too narrow, by our tests, and can be under half the real one."]}, "run_times": {"this_property": ["r²SCAN+rVV10 single point with band energies, 7 runs (34 atoms, 30 k-points): from 15 s (bands at 1 k-point) to 5.1 min (bands at 320 k-points) on 16 vCPUs (AMD EPYC), summing to 16 min.", "BoltzTraP2, band interpolation and Boltzmann transport (34 atoms, 7 bands, 658 irreducible k-points): 11 s on 4 vCPUs (Intel Xeon).", "Together these used 4.4 vCPU-hours."]}}